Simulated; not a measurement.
{"formula": "Ca2AlTaO6", "space_group": "P2_1/c", "property": "relaxed structure and ground state", "method": {"name": "PBE", "program": "dft", "in_general": "The crystal is relaxed with density functional theory in a plane-wave PAW code, using PBE, a GGA functional, with spin. DFT starts from a learned potential's guess (PET-MAD or PET-OMat) where that lies near the starting structure, and from the starting structure too where the guess goes far. A few collinear magnetic orders are tried wherever a moment survives, and the relaxation keeps the starting symmetry unless such an order lowers it. All this is at 0 K, for perfectly ordered crystals, without zero-point energy, spin–orbit coupling, a Hubbard U or long-range dispersion forces."}, "structure": {"cell": {"a": 5.402, "b": 5.475, "c": 9.375, "beta": 125.06}, "sites": [["Ca", "4e", 0.241, 0.0371, 0.7489], ["Al", "2a", 0, 0, 0], ["Ta", "2d", 0.5, 0, 0.5], ["O", "4e", 0.1694, 0.2165, 0.4618], ["O", "4e", 0.2447, 0.709, 0.461], ["O", "4e", 0.3193, 0.0175, 0.2455]], "relaxed_in": "PBE", "starting_structure": "a calculated one from the Open Quantum Materials Database", "before_relaxation": {"space_group": "P2_1/c", "cell": {"a": 5.363, "b": 5.422, "c": 9.299, "beta": 125.05}, "sites": [["Ca", "4e", 0.2402, 0.0368, 0.7486], ["Al", "2a", 0, 0, 0], ["Ta", "2d", 0.5, 0, 0.5], ["O", "4e", 0.1678, 0.2178, 0.4607], ["O", "4e", 0.2423, 0.7085, 0.4599], ["O", "4e", 0.3206, 0.0173, 0.2447]]}}, "values": {"volume_Å3_per_atom": 11.35, "density_g_per_cm3": 5.62, "formation_energy_eV_per_atom": -3.059, "band_gap_eV": 4.26, "least_direct_gap_eV": 4.35, "magnetic_order": "none"}, "notes_on_the_results": {"notes": ["Relaxed Ca₂AlTaO₆: space group P2_1/c, 20 atoms in the primitive cell, 11.35 Å³ per atom, 5.62 g/cm³", "Neighbours: Ca has 10 O (8 at 2.36 to 2.71 and 2 at 3.07 Å) [2 more O at 3.25 to 3.26 Å]. Al has 6 O (2 at 1.93 and 4 at 1.94 Å) [AlO₆ octahedron]. Ta has 6 O (2 at 1.99 and 4 at 2.00 Å) [TaO₆ octahedron]. O1 has 1 Al at 1.94 Å, 1 Ta at 2.00 Å (Al–O–Ta 156°) and 3 Ca (1 at 2.39, 1 at 2.62 and 1 at 2.68 Å). O2 has 1 Al at 1.94 Å, 1 Ta at 2.00 Å (Al–O–Ta 156°) and 3 Ca (1 at 2.39, 1 at 2.60 and 1 at 2.71 Å). O3 has 1 Al at 1.93 Å, 1 Ta at 1.99 Å (Al–O–Ta 156°) and 4 Ca (1 at 2.36, 1 at 2.48 and 2 at 3.07 Å). The shortest Ca–Al distance is 3.17 Å, Ca–Ta 3.18 Å, Ca–Ca 3.79 Å and Al–Ta 3.84 Å.", "Formation energy: −3.059 eV per atom, from fcc Ca (space group Fm-3m), fcc Al (space group Fm-3m), bcc Ta (space group Im-3m) and O₂ molecules.", "Magnetism: no moments survive from a start with parallel spins.", "Band gap (PBE): 4.26 eV, indirect, from a point near k = (0.4, 0.33, −0.4) to Γ. The least direct gap is 4.35 eV, at Γ. Here k is in the reciprocal axes of the conventional cell."]}, "run_times": {"this_calculation": ["PBE single point, 2 runs (20 atoms): 15 s (36 k-points, spin-polarised) and 26 s (200 k-points) on 4 vCPUs (Intel Xeon).", "PBE relaxation (20 atoms, 36 k-points, 6 steps): 16 s on 4 vCPUs (Intel Xeon).", "PBE single point with band energies (20 atoms, 36 k-points, bands at 97 k-points): 7 s on 16 vCPUs (AMD EPYC).", "PBE single point with band energies (20 atoms, 36 k-points, bands at 40 k-points): 16 s on 4 vCPUs (Intel Xeon).", "Together these used 6.7 vCPU-minutes."]}}